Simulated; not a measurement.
{"material": "amorphous Co₅₁Fe₂₉B₂₀", "nominal_atomic_percent": {"B": 20.0, "Co": 51.0, "Fe": 29.0}, "how_its_cells_were_made": "The learned potential PET-OMat-S 1.0 cooled 4 melts of about 100 atoms (starting temperature 2500 to 2800 K) at 70 to 76 K/ps, with its pressure corrected to DFT's, to 45% of their starting temperature, and then to 300 K in a few ps. VASP, in r²SCAN at one k-point, with collinear spin from a ferromagnetic start, then relaxed each glass's atoms and volume at 0 K. So fast a quench leaves more disorder than a real glass has, and the composition may really crystallise or unmix.", "cell": "Number 3 of 4. One cell's values scatter about the glass's.", "atoms_in_the_cell": {"B": 20, "Co": 50, "Fe": 29}, "structure": {"method": "A learned potential's quench, relaxed in r²SCAN by VASP.", "cubic_cell_side_angstrom": 10.005, "positions_angstrom": {"B": [[5.4, 2.95, 3.39], [3.4, 0.09, 6.86], [4.2, 4.03, 4.25], [1.1, 5.57, 8.76], [0.4, 6.54, 0.16], [2.17, 9.36, 1.06], [2.42, 4.23, 1.11], [4.75, 1.62, 2.25], [1.91, 7.11, 8.3], [8.48, 8.73, 2.77], [7.51, 7.98, 5.85], [7.83, 5.73, 8.34], [0.94, 8.25, 7.47], [9.44, 3.84, 2.89], [6.69, 5.08, 1.07], [9.25, 2.41, 4.14], [6.22, 3.17, 7.27], [5.84, 0.95, 1.02], [2.04, 3.49, 6.91], [7.09, 9.94, 8.59]], "Co": [[1.39, 3.4, 3.12], [0.51, 8.49, 3.79], [6.91, 4.11, 9.22], [2.5, 6.13, 0.05], [5.54, 7.73, 6.21], [2.11, 3.84, 8.96], [8.38, 6.04, 0.29], [1.55, 0.84, 9.75], [0.45, 4.82, 6.95], [6.11, 1.13, 4.19], [6.73, 8.77, 4.16], [8.32, 6.25, 6.45], [9.69, 0.98, 6.14], [0.18, 9.7, 1.82], [2.31, 4.57, 5.05], [5.14, 9.56, 2.55], [8.64, 0.29, 4.16], [5.97, 5.39, 7.23], [9.47, 4.31, 9.05], [2.78, 9.36, 3.04], [0.85, 6.79, 5.89], [9.66, 6.9, 8.28], [7.47, 2.89, 3.2], [8.74, 4.52, 4.8], [7.75, 2.2, 5.57], [6.12, 3.85, 5.14], [9.44, 1.82, 2.24], [5.25, 1.5, 6.43], [0.57, 5.02, 1.43], [7.18, 9.9, 6.41], [3.57, 2.6, 0.3], [9.42, 8.64, 6.19], [5.11, 9.49, 7.79], [3.38, 1.62, 8.2], [2.96, 5.54, 2.73], [5.92, 9.1, 0.08], [6.66, 6.23, 4.71], [1.46, 0.09, 7.59], [3.9, 0.32, 0.64], [2.37, 1.71, 6.02], [8.13, 4.02, 7.05], [3.7, 3.36, 2.42], [4.63, 3.83, 8.6], [7.4, 0.23, 2.14], [6.21, 6.62, 9.81], [1.79, 7.47, 1.87], [6.86, 7.47, 2.06], [0.51, 3.08, 5.46], [4.78, 7.43, 3.54], [0.56, 5.76, 3.7]], "Fe": [[3.64, 1.64, 4.12], [2.87, 5.45, 7.38], [8.35, 3.63, 1.05], [2.21, 1.41, 1.99], [8.7, 7.2, 4.28], [3.06, 8.88, 9.05], [4.38, 5.84, 5.32], [2.57, 7.25, 4.34], [5.52, 5.14, 2.88], [0.78, 8.52, 9.77], [7.87, 1.83, 7.86], [1.85, 9.4, 5.42], [4.53, 5.05, 0.56], [4.47, 6.94, 8.45], [4.21, 7.63, 1.2], [4.44, 9.48, 5.08], [5.91, 3.02, 1.17], [3.11, 7.96, 6.75], [8.02, 1.29, 0.18], [0.47, 2.34, 7.94], [5.68, 1.63, 8.99], [0.69, 2.8, 0.56], [8.04, 5.4, 2.69], [0.97, 1.07, 4.01], [7.21, 7.87, 8.01], [9.22, 9.78, 8.35], [9.52, 7.21, 1.95], [4.11, 3.53, 6.39], [8.23, 8.61, 0.3]]}}, "density": {"method": "The volume that VASP's r²SCAN gave after the learned potential's quench.", "known_error": "Against 31 measured amorphous metals it was 3% high on average, and its root-mean-square error in a change was 9%.", "g_per_cm3": 7.93}}